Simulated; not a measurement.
{"formula": "SrAu3Ga", "space_group": "I4mm", "property": "relaxed structure and formation energy", "method": {"name": "r²SCAN", "program": "dft", "known_error": "On alloys and other crystals with few anions or none in our tests, it missed measured formation enthalpies by 0.05 eV per atom and volumes by 1.5% on average. Its competing phases and elements may have used any of our builds. Put on one zero, their energies agreed within 0.13 meV per atom in nine of ten, but about one magnetic run in fifty ended in another state."}, "notes": ["The values with spin–orbit coupling rest on a further run, with no atom moved. All the others leave it out.", "The hull is built from a list of measured and predicted phases of these elements, in the same method. Most of those were relaxed by a learned potential and then loosely by DFT, which in a few left the potential's cell as it was.", "In our tests the cohesive energies of 22 transition metals missed by 0.4 eV per atom on average, and a compound carries its elements' errors in proportion.", "The states at the Fermi level are averaged over about 0.1 eV.", "A label such as Au1 counts that element's sites, in the structure's order.", "The formation energy is relative to fcc Sr (ferromagnetic in r²SCAN, unlike the real metal; the moments lower that metal by about 8 meV per Sr atom), fcc Au and α-Ga."], "values": {"formation_energy_eV_per_atom": -0.596, "energy_above_hull_meV_per_atom": 17, "cohesive_energy_eV_per_atom": 3.58, "band_gap_eV": 0.0, "states_at_fermi_level_per_eV_per_atom": 0.41, "unenhanced_sommerfeld_coefficient_mJ_per_K2_per_mol_of_atoms": 0.97, "density_g_per_cm3": 11.15, "volume_Å3_per_atom": 22.28, "magnetic_order": "none", "formation_energy_with_spin_orbit_eV_per_atom": -0.597, "band_gap_with_spin_orbit_eV": 0.0, "states_at_fermi_level_with_spin_orbit_per_eV_per_atom": 0.42, "dimensions_of_bonding": 3, "is_polar": true, "nearest_neighbours_Å": {"Au–Ga": 2.46, "Sr–Au": 3.39}, "neighbours": {"Sr": "12 Au (4 at 3.39 and 8 at 3.49 Å) and 5 Ga (1 at 3.57 and 4 at 3.63 Å)", "Au1": "1 Ga at 2.46 Å, 4 Au at 2.82 Å and 4 Sr at 3.49 Å", "Au2": "2 Ga at 2.56 Å (134° apart), 2 Au at 2.82 Å and 4 Sr (2 at 3.39 and 2 at 3.49 Å) [4 more Au at 3.33 Å]", "Ga": "5 Au (1 at 2.46 and 4 at 2.56 Å) and 5 Sr (1 at 3.57 and 4 at 3.63 Å)"}, "lowest_mixture_of_other_formulas": [{"formula": "Sr2Au6Ga3", "space_group": "R-3c", "share_of_atoms": 0.733, "formation_energy_eV_per_atom": -0.605, "structure_is_from": "the Materials Project"}, {"formula": "SrAu5", "space_group": "P6/mmm", "share_of_atoms": 0.133, "formation_energy_eV_per_atom": -0.482, "structure_is_from": "the Materials Project"}, {"formula": "SrAu2", "space_group": "Imma", "share_of_atoms": 0.133, "formation_energy_eV_per_atom": -0.793, "structure_is_from": "the Materials Project"}], "energy_above_that_mixture_meV_per_atom": 17}, "structure": {"cell": {"a": 4.716, "c": 10.018}, "sites": [["Sr", "2a", 0, 0, 0], ["Au", "2a", 0, 0, 0.3982], ["Au", "4b", 0, 0.5, 0.2432], ["Ga", "2a", 0, 0, 0.6439]], "relaxed_in": "r²SCAN", "before_relaxation": {"source": "a calculated one from the Alexandria database", "space_group": "Fmm2", "cell": {"a": 6.623, "b": 7.051, "c": 9.882}, "sites": [["Sr", "4a", 0, 0, 0], ["Au", "4a", 0, 0, 0.3947], ["Au", "8b", 0.25, 0.25, 0.2422], ["Ga", "4a", 0, 0, 0.6469]]}}, "notes_on_the_results": {"notes": ["DFT reaches this structure both by itself and after a learned potential has taken the relaxation's first steps. No distortion of lower symmetry was looked for, except any that an order of spins or orbitals brings, so the crystal may be unstable against one.", "The crystal's relaxation began in space group Fmm2 with 5 atoms in the primitive cell, and ended within 0.03 Å of the higher symmetry of space group I4mm.", "Another structure of this formula, one from Alexandria in space group I4mm too but with its atoms arranged differently, lies 6 meV per atom above the crystal.", "No lower state came from starting with parallel spins."]}, "run_times": {"relaxation_and_ground_state": ["The learned potential PET-MAD, first guess at the structure, which DFT may not use (5 atoms): 16 s on 4 vCPUs (AMD EPYC).", "r²SCAN single point, 5 runs (5 atoms): from 10 s (75 k-points, spin-polarised) to 21 s (288 k-points, spin-polarised, light settings) on 4 vCPUs, summing to 70 s.", "r²SCAN relaxation, 4 runs (5 atoms): from 19 s (128 k-points, 5 steps) to 45 s (360 k-points, 9 steps) on 4 vCPUs, summing to 2.0 min.", "r²SCAN relaxation (5 atoms, 864 k-points, 9 steps): 27 s on 16 vCPUs (AMD EPYC).", "r²SCAN single point with band energies (5 atoms, 400 k-points, bands at 199 k-points): 25 s on 4 vCPUs (AMD EPYC).", "r²SCAN single point with density of states (5 atoms, 6×6×6 k-mesh, 12×12×12 k-mesh for the density of states): 21 s on 4 vCPUs (AMD EPYC).", "r²SCAN+SOC single point with density of states (5 atoms, 6×6×6 k-mesh, 12×12×12 k-mesh for the density of states): 20 s on 16 vCPUs (AMD EPYC).", "Together these used 30 vCPU-minutes."]}}